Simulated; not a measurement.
{"formula": "Ba4SrTa3O12", "space_group": "Im-3m", "property": "plasma frequency and Fermi velocity", "method": {"name": "r²SCAN", "program": "The DFT code and BoltzTraP2 26.3.1", "known_error": "In our tests on 28 metals, its plasma frequencies missed the measured ones by 13% in the median and were mostly too high, most of all in the magnets Fe and FeSn, at 1.7 and 2.6 times the measured."}, "notes": ["BoltzTraP2 interpolated the bands from 35 irreducible k-points. The sums over the Fermi surface are at 300 K, without spin–orbit coupling. The plasma frequency is Drude's, unscreened. All electrons are taken to have one mean free path λ, which isn't calculated. Correlations that make electrons heavier are left out."], "caution": "The crystal's structure or ground state is in some doubt; see the notes after the results.", "values": {"plasma_frequency_eV": 2.07, "rms_fermi_velocity_1e5_m_per_s": 2.87, "resistivity_times_mean_free_path_1e-16_ohm_m2": 35.0}, "structure": {"cell": {"a": 8.422}, "sites": [["Ba", "8c", 0.25, 0.25, 0.25], ["Sr", "2a", 0, 0, 0], ["Ta", "6b", 0, 0.5, 0.5], ["O", "12d", 0.25, 0, 0.5], ["O", "12e", 0.2738, 0, 0]], "relaxed_in": "r²SCAN", "starting_structure": "a calculated one from the Alexandria database"}, "ground_state": {"method": "r²SCAN", "program": "dft", "energy_above_hull_meV_per_atom": 78, "magnetic_order": "none"}, "notes_on_the_results": {"notes": ["On their own k-mesh, these sums have 0.30 states per eV and atom at the Fermi level.", "The remaining notes are on the crystal's structure and ground state.", "The ground state's Fermi level lies about 0.3 eV above a gap of about 3.5 eV, with 1 electron between them for every 20 atoms. A functional without exact exchange, or a high symmetry, can spread out a carrier that the real crystal traps."]}, "run_times": {"this_property": ["r²SCAN single point with band energies (20 atoms, 6×6×6 k-mesh, bands at 20 k-points): 30 s on 4 vCPUs (Intel Xeon).", "r²SCAN single point with band energies, 2 runs (20 atoms, 6×6×6 k-mesh): 5 s (bands at 35 k-points) and 29 s (bands at 320 k-points) on 16 vCPUs.", "BoltzTraP2, band interpolation and Boltzmann transport, 2 runs (20 atoms, 3 bands): 3 s (20 irreducible k-points) and 3 s (35 irreducible k-points) on 4 vCPUs (AMD EPYC).", "Together these used 11 vCPU-minutes."]}}